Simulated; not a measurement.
{"material": "amorphous Hf₉₂Al₈ oxynitride with 27% N", "nominal_atomic_percent": {"Al": 2.93, "Hf": 33.74, "N": 17.1, "O": 46.23}, "how_its_cells_were_made": "The learned potential PET-MAD-S 1.6 cooled 6 melts of about 100 atoms (starting temperature 4100 to 4500 K) at 90 to 290 K/ps, with its pressure corrected to DFT's, to 45% of their starting temperature, and then to 300 K in a few ps. VASP, in r²SCAN+rVV10 without spin, then relaxed each glass's atoms and volume at 0 K. Springs kept the hot anions from pairing. So fast a quench leaves more disorder than a real glass has, and the composition may really crystallise or unmix.", "cell": "Number 5 of 6. One cell's values scatter about the glass's.", "atoms_in_the_cell": {"Al": 3, "Hf": 34, "N": 17, "O": 47}, "structure": {"method": "A learned potential's quench, last relaxed in r²SCAN+rVV10 by our DFT code.", "cubic_cell_side_angstrom": 10.664, "positions_angstrom": {"Al": [[8.85, 3.69, 3.45], [7.95, 6.66, 2.56], [8.4, 9.8, 1.69]], "Hf": [[5.27, 4.25, 3.71], [5.9, 10.19, 10.39], [0.03, 10.31, 9.86], [7.15, 6.93, 5.4], [5.67, 9.17, 3.07], [5.1, 10.23, 6.05], [0.98, 6.61, 9.41], [7.92, 10.4, 7.9], [8.49, 7.51, 9.87], [3.16, 6.98, 3.14], [6.53, 4.7, 7.66], [1.98, 8.96, 5.14], [10.23, 4.49, 0.92], [5.98, 7.85, 8.05], [9.92, 4.33, 6.56], [10.21, 7.97, 6.99], [3.23, 0.93, 3.76], [7.32, 2.31, 5.72], [6.36, 5.0, 0.33], [8.67, 9.65, 4.67], [1.0, 1.0, 6.32], [1.14, 8.84, 1.67], [8.23, 2.5, 9.8], [6.38, 1.77, 2.02], [3.89, 3.08, 6.4], [4.82, 2.1, 9.01], [0.11, 1.06, 2.18], [3.35, 6.5, 6.89], [2.97, 0.64, 0.57], [3.21, 4.12, 1.13], [3.81, 7.67, 0.19], [1.3, 2.78, 9.25], [2.63, 9.32, 8.38], [1.87, 3.92, 4.07]], "N": [[3.79, 2.84, 4.41], [7.95, 8.46, 2.93], [10.61, 9.89, 5.72], [7.71, 0.34, 6.0], [10.34, 8.32, 9.07], [3.47, 5.05, 3.13], [1.62, 7.98, 6.91], [1.86, 10.56, 2.43], [8.02, 8.24, 7.78], [2.82, 0.21, 5.8], [0.94, 1.38, 0.12], [6.36, 8.86, 5.07], [5.44, 3.7, 1.74], [2.98, 7.16, 8.98], [10.17, 9.87, 1.18], [5.53, 6.37, 6.73], [2.01, 9.31, 10.45]], "O": [[4.62, 4.03, 8.05], [6.99, 6.12, 9.1], [1.29, 7.95, 3.52], [6.38, 3.52, 9.55], [7.97, 3.08, 7.52], [2.72, 2.21, 7.77], [1.19, 1.91, 4.28], [3.22, 2.71, 10.2], [9.08, 3.1, 5.11], [3.83, 9.43, 4.03], [8.2, 4.13, 0.5], [10.66, 5.9, 7.78], [5.13, 1.35, 0.41], [7.18, 2.91, 3.59], [5.9, 3.83, 5.75], [9.11, 5.3, 2.72], [10.09, 6.4, 0.17], [0.3, 2.74, 7.3], [1.51, 4.68, 10.18], [4.18, 8.7, 7.1], [2.2, 7.02, 1.27], [7.93, 9.35, 10.44], [6.66, 10.32, 1.68], [1.18, 0.07, 8.17], [5.55, 8.2, 9.97], [3.07, 2.14, 2.01], [10.06, 3.42, 9.77], [9.03, 0.29, 3.16], [7.41, 6.65, 0.89], [5.31, 1.55, 6.89], [4.84, 7.5, 2.24], [4.37, 5.63, 0.23], [6.0, 9.88, 7.94], [8.14, 5.43, 6.47], [2.76, 4.75, 6.09], [0.35, 4.78, 5.01], [3.97, 0.13, 9.25], [9.88, 2.89, 2.29], [6.76, 1.04, 9.17], [5.38, 0.68, 3.63], [3.27, 7.23, 5.07], [9.3, 0.81, 8.94], [7.99, 1.54, 0.86], [9.06, 7.68, 5.32], [1.33, 4.26, 2.08], [4.31, 9.66, 1.06], [6.7, 5.9, 3.74]]}}, "density": {"method": "The volume that VASP's r²SCAN+rVV10 gave after the learned potential's quench.", "known_error": "It was 4% from the measured density (root mean square) in 45 oxide glasses and dense films.", "g_per_cm3": 9.78}, "thermal_conductivity": {"method": "Calculated by the harmonic theory of Allen and Feldman, in r²SCAN+rVV10 without spin, by our plane-wave PAW DFT code. That relaxed the cell's atoms again at its volume, to 0.003 eV/Å, and found its force constants by perturbation theory, at 500 eV and Γ. They were interpolated to 4×4×4 wavevectors, with the long-ranged forces of the Born charges. A mode's diffusivity sums its couplings to the others by the heat flux, and we gave that sum's delta function a Gaussian's standard deviation of 1.2 meV, which is four spacings of the lower half of the modes. The modes have Bose–Einstein statistics, and the structure is frozen at every temperature. Anharmonicity, the long free paths of sound waves, any electrons' heat and a film's interfaces are left out.", "known_error": "It usually reads low, and it failed its check on films. For about 55 bulk oxide glasses at room temperature, it gave a median 0.8 of the measured value, and 0.65 to 1.1 for eight in ten. About a quarter of those were measured as diffusivities, which we multiplied by our own heat capacities. For 19 oxide and nitride films the median was 0.8 too, but that range was 0.5 to 1.6, and it predicted the changes between one laboratory's films no better than assuming none. In–Zn and In–Ga–Zn oxides read 0.45 to 0.75, and no oxide of Hf or Zr could be checked. Other temperatures are nearly unchecked, and the cold values can be much lower still, as Si₃N₄'s was at 100 K.", "at_300_k_w_per_m_k": 0.861, "along_x_y_and_z_at_300_k_w_per_m_k": [0.835, 0.888, 0.859], "by_temperature_w_per_m_k": {"100 K": 0.415, "150 K": 0.573, "200 K": 0.698, "250 K": 0.792, "300 K": 0.861, "400 K": 0.947, "500 K": 0.996, "600 K": 1.02}}, "dielectric_response": {"method": "Perturbation theory in r²SCAN+rVV10 by our DFT code, on a shifted 2×2×2 mesh, with the ions' part from the harmonic modes at Γ. One soft mode can dominate that part in a cell.", "known_error": "These weren't themselves checked against measurements. In 356 oxide cells both constants were a median 2% above those of a method in VASP, whose static constant erred by about 25% against measured oxides. That one was 1.6 to 1.8 times too high for five of nine films with much La or Zr, and only 0.4 to 0.6 of the four highest measured constants, those of Nb₂O₅, SrTa₂O₆, LaLuO₃ and a bismuth borate.", "electronic_dielectric_constant": 5.31, "static_dielectric_constant": 23.5, "mean_born_charges_e": {"Al": 3.06, "Hf": 4.89, "N": -3.15, "O": -2.59}}, "notes_on_the_results": {"remarks": ["2 of the 6 melts showed Bragg peaks at first, and ended amorphous only when cooled again, faster."]}, "run_times": ["r²SCAN+rVV10 relaxation, perturbation theory with a field and Allen–Feldman sums in our DFT code (101 atoms): 890 s on 16 vCPUs (AMD EPYC)."]}